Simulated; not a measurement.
{"formula": "CsIO4", "space_group": "Pnma", "property": "elastic stiffness", "method": {"name": "r²SCAN, from the stresses under strains of about 1% with the atoms relaxed, at 0 K", "program": "dft", "known_error": "In our tests of r²SCAN on semiconductors and insulators without moments, the bulk modulus was typically 6% from the measured one (167 crystals), and the shear modulus 4%, mostly too high (57)."}, "notes": ["The constants are the independent ones, in Voigt's notation, with x along a and y in the plane of a and b.", "The first three moduli are a polycrystal's, as Hill's means of Reuss's and Voigt's bounds, and they give the sound speeds and the Debye temperature. The hydrostatic bulk modulus is a single crystal's, in the limit of zero pressure. The minimum conductivity is Cahill's estimate of what vibrations alone would carry in the same solid fully disordered, at high temperature, and isn't the crystal's.", "An elastically stable crystal can still have unstable vibrations.", "The values leave out spin–orbit coupling.", "The remaining notes are on the crystal's structure and ground state.", "The gap in r²SCAN is typically 20 to 30% too narrow, by our tests."], "values": {"bulk_modulus_GPa": 16.7, "shear_modulus_GPa": 7.4, "young_modulus_GPa": 19.4, "poisson_ratio": 0.31, "elastically_stable": true, "elastic_constants_GPa": {"C11": 21.5, "C12": 14.6, "C13": 8.9, "C22": 30.8, "C23": 11.5, "C33": 31.2, "C44": 4.9, "C55": 8.9, "C66": 9.0}, "density_g_per_cm3": 4.22, "hydrostatic_bulk_modulus_GPa": 16.4, "bulk_modulus_bounds_GPa": [16.4, 17.1], "shear_modulus_bounds_GPa": [7.1, 7.8], "universal_anisotropy_index": 0.54, "bulk_over_shear_modulus": 2.25, "young_moduli_along_x_y_z_GPa": [14.1, 19.8, 26.1], "linear_compressibilities_along_x_y_z_per_TPa": [31.5, 10.3, 19.2], "longitudinal_sound_speed_km_per_s": 2.51, "transverse_sound_speed_km_per_s": 1.33, "mean_sound_speed_km_per_s": 1.48, "debye_temperature_K": 160, "minimum_lattice_thermal_conductivity_W_per_m_K": 0.38}, "measured": ["Measured: density 4.26 g/cm³."], "structure": {"cell": {"a": 5.821, "b": 6.063, "c": 14.426}, "sites": [["Cs", "4c", 0.0214, 0.25, 0.1298], ["I", "4c", 0.4592, 0.25, 0.8835], ["O", "4c", 0.1359, 0.25, 0.5162], ["O", "4c", 0.1646, 0.25, 0.9164], ["O", "8d", 0.0171, 0.0107, 0.6834]], "relaxed_in": "r²SCAN", "starting_structure": "a measured one from the Crystallography Open Database"}, "ground_state": {"method": "r²SCAN", "program": "dft", "energy_above_hull_meV_per_atom": 108, "magnetic_order": "none"}, "run_times": {"this_property": ["r²SCAN relaxation in a fixed cell for the elastic constants, 7 runs (24 atoms, 40 k-points): from 15 s to 22 s (both of those: 5 steps) on 16 vCPUs (AMD EPYC), summing to 2.4 min."]}}